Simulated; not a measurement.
{"formula": "LaYBiTe", "space_group": "R3m", "property": "orbital make-up of the electronic states", "method": {"name": "r²SCAN+rVV10, with Löwdin's projections of the states", "program": "our DFT code", "known_error": "In our tests on 61 crystals, our DFT code and VASP agreed within 0.05 eV on a centre and 1 point on a share nine times in ten, but another choice of orbitals often changes a share by 10 to 60% of itself, and typically moves a centre by 0.1 eV, or by 0.3 for an early metal's d and 0.7 for a metal's p."}, "notes": ["Our DFT code projects the states on free atoms' orbitals, made orthogonal by Löwdin's method, and our own script averages over energy, so counts and shares are approximate.", "A shell's centre is the mean energy of the middle 80% of its filled states, over all its element's atoms, and its marks are the means around their 10% and 90% points. Its count includes its share of the bonds, so a formally empty shell has one too.", "Energies are from the Fermi level, and states are counted down to −12 eV, or −17 for La 5d, Y 4d, Bi 6s, Bi 6p, Te 5s and Te 5p. A shell may have gaps between its marks, so its centre is a mean and needn't be a level. Weight in a distant band can pull a mark far out, and the centre too.", "Densities of states are of both spins, and are converged to about 5%, except beside narrow peaks and in dips. Those at the Fermi level are averaged over about 0.1 eV, so beside a steep edge they take in its tail.", "The rest of the states lies in shells that aren't named, such as most elements' outer s, or in no orbital, as between the atoms. Most metals' empty p shells aren't projected on, so their neighbours' counts and shares take in part of that weight.", "The d shells of La and Y are wide enough to take in part of the neighbours' states, so their weight in the filled states and at the Fermi level can be too high.", "The f shell of La is empty in the free atom, so its count is mixed in from other states, and its weight in the filled states and at the Fermi level depends much on the projection.", "These states are calculated without spin–orbit coupling, which would split Bi 6p and Te 5p."], "structure": {"cell": {"a": 4.515, "c": 22.08}, "sites": [["La", "3a", 0, 0, 0], ["Y", "3a", 0, 0, 0.5017], ["Bi", "3a", 0, 0, 0.2461], ["Te", "3a", 0, 0, 0.756]], "relaxed_in": "r²SCAN+rVV10", "starting_structure": "a calculated one from the Alexandria database"}, "values": {"filled_shells": {"La 5d": {"electrons_per_atom": 2.1, "centre_eV": null, "lower_mark_eV": null, "upper_mark_eV": -0.4}, "La 4f": {"electrons_per_atom": 0.2, "centre_eV": -1.95, "lower_mark_eV": -4.3, "upper_mark_eV": -0.1}, "Y 4d": {"electrons_per_atom": 2.0, "centre_eV": null, "lower_mark_eV": null, "upper_mark_eV": -0.5}, "Bi 6s": {"electrons_per_atom": 1.6, "centre_eV": -11.2, "lower_mark_eV": -11.4, "upper_mark_eV": -11.0}, "Bi 6p": {"electrons_per_atom": 3.8, "centre_eV": -2.64, "lower_mark_eV": -4.0, "upper_mark_eV": -1.9}, "Te 5s": {"electrons_per_atom": 1.6, "centre_eV": -12.49, "lower_mark_eV": -12.7, "upper_mark_eV": -12.2}, "Te 5p": {"electrons_per_atom": 4.5, "centre_eV": -4.25, "lower_mark_eV": -5.1, "upper_mark_eV": -3.0}}, "states_at_the_fermi_level_per_eV_per_atom": 0.43, "mean_states_per_eV_per_atom_in_ranges_from_the_fermi_level": {"−1.5 to 0 eV": 0.18, "−0.3 to 0 eV": 0.37, "0 to 0.3 eV": 0.5, "0 to 1.5 eV": 1.81}, "shares_at_the_fermi_level_percent": {"La 5d": 39, "Y 4d": 37, "La 4f": 9, "Bi 6p": 5, "Te 5p": 4, "the rest": 6}, "states_at_the_fermi_level_per_eV_per_atom_of_its_element": {"La 5d": 0.67, "La 4f": 0.15, "Y 4d": 0.62, "Bi 6s": 0.003, "Bi 6p": 0.091, "Te 5s": 0.005, "Te 5p": 0.063}}, "ground_state": {"method": "r²SCAN+rVV10", "program": "our DFT code", "energy_above_hull_meV_per_atom": 16, "magnetic_order": "none"}, "notes_on_the_results": {"notes": ["Part of La 5d lies far down, among the s bands, which pull its lower mark down to −8.4 eV, and can pull its centre too, which comes out at −2.95 eV, so neither is given as a value.", "Part of Y 4d lies far down, among the s bands, which pull its lower mark down to −8.5 eV, and can pull its centre too, which comes out at −3.01 eV, so neither is given as a value.", "Within 1.5 eV of the Fermi level the density of states, per eV and atom and averaged over about 0.1 eV, is highest (7.57) at the upper end of that range. Within 1.5 eV of the Fermi level it is lowest (0.032) at −1.25 eV."]}, "run_times": {"this_property": ["Our DFT code, r²SCAN+rVV10 single point with density of states (4 atoms, 9×9×9 k-mesh, 17×17×17 k-mesh for the density of states): 31 s on 16 vCPUs (AMD EPYC)."]}}